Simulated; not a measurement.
{"formula": "NiIn2GeO6", "space_group": "R3", "property": "dielectric response", "method": {"name": "r²SCAN+U (U = 2.4 eV on Ni) finite displacements for the vibrations and the Born charges, by forces and Berry phases, and HSE06 perturbation theory for the electronic permittivity, at 0 K, in its magnetic order", "program": "dft", "known_error": "In our tests of this method on magnetic insulators in which HSE06 gave a value, most of them with a U, the electronic permittivity was typically 5% from the measured one (12 crystals, whose mean errors reached 10%), and the static one typically 7% (15, many measured at room temperature, whose mean errors reached 21%)."}, "notes": ["The indices and the reflectance, at normal incidence, hold well below the gap and above the vibrations, and the polarisability is by Clausius and Mossotti's relation. A single permittivity is a mean over directions, and the single index and the reflectance follow from the mean electronic permittivity. The principal indices are listed lowest first, and the birefringence is their spread.", "Tensors have x along a and y in the plane of a and b, and a Born tensor is that of the atom at its site's listed position, with a row for each direction of the field. An element's sites are numbered in the structure's order.", "The listed frequencies are harmonic, at Γ and transverse, with each degenerate set given once. Stability away from Γ wasn't calculated.", "The static permittivity is for a cell that keeps its shape, so it leaves out any part from a piezoelectric strain.", "The remaining notes are on the crystal's structure and ground state.", "In our tests on oxides of divalent Mn or Ni, the gap in r²SCAN with a U was mostly too narrow, by up to 1.8 eV.", "r²SCAN+U can choose the wrong magnetic order, or give one to a crystal that really has none."], "caution": "Some of these results are doubtful; see the notes after them.", "values": {"static_permittivity": 12.0, "electronic_permittivity": 4.17, "ionic_permittivity": 7.86, "refractive_index": 2.04, "principal_refractive_indices": [2.008, 2.06, 2.06], "birefringence": 0.051, "reflectance_below_the_gap": 0.117, "electronic_polarisability_Å3_per_formula_unit": 13.5, "static_permittivity_tensor": [[10.9, 0, 0], [0, 10.9, 0], [0, 0, 14.3]], "electronic_permittivity_tensor": [[4.24, 0, 0], [0, 4.24, 0], [0, 0, 4.03]], "born_charges_e": [{"site": "Ni", "mean": 2.16, "tensor": [[2.15, -0.02, 0], [0.02, 2.15, 0], [0, 0, 2.18]]}, {"site": "In1", "mean": 3.34, "tensor": [[3.47, -0.15, 0], [0.15, 3.47, 0], [0, 0, 3.1]]}, {"site": "In2", "mean": 3.41, "tensor": [[3.38, 0.06, 0], [-0.06, 3.38, 0], [0, 0, 3.45]]}, {"site": "Ge", "mean": 4.12, "tensor": [[4.14, 0.16, 0], [-0.16, 4.14, 0], [0, 0, 4.07]]}, {"site": "O1", "mean": -2.15, "tensor": [[-2.04, 0.17, -0.38], [0.22, -2.25, 0.02], [-0.44, -0.09, -2.15]]}, {"site": "O2", "mean": -2.19, "tensor": [[-2.06, -0.05, -0.34], [-0.07, -2.41, -0.35], [-0.47, -0.41, -2.12]]}], "infrared_active_frequencies_cm-1": [139, 183, 186, 215, 252, 268, 296, 343, 347, 416, 434, 461, 473, 526, 541, 615, 633, 663], "permittivity_that_each_adds": [0.05, 0.01, 0.31, 0.1, 1.62, 0.5, 0.13, 1.1, 0.99, 0.8, 0.01, 1.7, 0.28, 0.16, 0.08, 0.0, 0.01, 0.01], "other_optical_frequencies_cm-1": [], "highest_polar_longitudinal_frequency_cm-1": 678}, "structure": {"cell": {"a": 5.249, "c": 13.786}, "sites": [["Ni", "3a", 0, 0, 0], ["In", "3a", 0, 0, 0.2161], ["In", "3a", 0, 0, 0.7192], ["Ge", "3a", 0, 0, 0.506], ["O", "9b", 0.0277, 0.7292, 0.5972], ["O", "9b", 0.0493, 0.3364, 0.1039]], "relaxed_in": "r²SCAN+U (U = 2.4 eV on Ni)", "starting_structure": "a calculated one from the Alexandria database"}, "ground_state": {"method": "r²SCAN+U", "program": "dft", "energy_above_hull_meV_per_atom": 51, "magnetic_order": "antiferromagnetic"}, "notes_on_the_results": {"notes": ["Those differ slightly, which adds to the error of any difference between the runs, and can by itself fail a check.", "Perturbation theory here doesn't take r²SCAN with spin, so the electronic permittivity is HSE06's, on the same structure. The field's k-mesh was a little too coarse. So HSE06's response is corrected by half of the change that PBEsol+U shows from that mesh to a converged one, since HSE06's electronic permittivity changed by about that share in our tests. Uncorrected, the mean electronic permittivity is 4.14.", "Of the 7.86 that the ions add to the mean permittivity, 1.70 comes from the vibration at 461 cm⁻¹ (kinetic energy 86% O), 1.62 from that at 252 cm⁻¹ (37% Ni, 37% O and 20% In) and 1.10 from that at 343 cm⁻¹ (79% O and 20% Ge). The lowest vibration that adds 0.1 or more is at 186 cm⁻¹ (43% In and 39% Ni), and adds 0.31. The polar vibrations' mean frequency, weighted by what each adds and taken over inverse squares, is 317 cm⁻¹.", "The lowest optical vibration's kinetic energy is 77% In and 13% Ge, and the highest one's 100% O.", "For comparison, the crystal was relaxed again and calculated wholly in PBEsol, with a U of 6.2 eV on Ni. Its volume there is 0.2% larger. Its gap on the k-mesh is then 1.75 eV. That gives a mean electronic permittivity of 4.89 and a static one of 13.1, with the lowest vibration at 134 cm⁻¹. That relaxation, and any run in PBEsol with phonons or Berry phases, count in this record's times, but not in its values."]}, "run_times": {"this_property": ["r²SCAN+U finite-difference Γ-point phonons with their ground state (20 atoms, 75 k-points, spin-polarised): 11 min on 16 vCPUs (Intel Xeon).", "r²SCAN+U single point with Berry-phase polarisation, 21 runs (20 atoms, 6×6×6 k-mesh, spin-polarised): 18 s to 2.7 min each on 16 vCPUs, summing to 26 min.", "HSE06 single point (20 atoms, 25 k-points, spin-polarised): 30 s on 16 vCPUs (Intel Xeon).", "HSE06 DFPT permittivity and Born charges with their ground state (20 atoms, 25 k-points, spin-polarised): 13 min on 32 vCPUs (Intel Xeon).", "PBEsol+U single point (20 atoms, 49 k-points, spin-polarised): 16 s on 4 vCPUs (Intel Xeon).", "PBEsol+U single point, 2 runs (20 atoms, 196 k-points, spin-polarised): 18 to 19 s each on 16 vCPUs (Intel Xeon).", "PBEsol+U single point with band energies, 4 runs (20 atoms, 196 k-points, spin-polarised): from 10 s to 29 s (both of those: bands at 46 k-points) on 16 vCPUs, summing to 76 s.", "PBEsol+U DFPT permittivity and Born charges with their ground state (20 atoms, 25 k-points, spin-polarised): 2.6 min on 16 vCPUs (Intel Xeon).", "PBEsol+U DFPT permittivity and Born charges with their ground state (20 atoms, 75 k-points, further k-points of its own for the field's response, spin-polarised): 20 s on 16 vCPUs (AMD EPYC).", "PBEsol+U relaxation (20 atoms, 49 k-points, spin-polarised, 5 steps): 5 s on 16 vCPUs (AMD EPYC).", "PBEsol+U DFPT Γ-point phonons, permittivity and Born charges with their ground state (20 atoms, 75 k-points, further k-points of its own for the field's response, spin-polarised): 3.1 min on 16 vCPUs (Intel Xeon).", "Together these used 19 vCPU-hours."]}}